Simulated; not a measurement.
{"series": "Core levels after adsorption of pyridine on amorphous HfO₂", "what_changes": "how the surface is ended", "about": "These values are gathered from the members' own records, and the series may have further members that aren't given here. A pair of members is compared in the methods that have both. The methods disagree on it if two put it in opposite orders, each by more than any stated margin, and it's otherwise too close to tell if one is within that margin. Signs are counted likewise. A percentage is null where the mean size is within the margin. Agreement between methods doesn't show that they're right.", "quantities": [{"quantity": "N 1s binding energy from the clean face's vacuum level, in eV", "methods_and_checks": ["Plane-wave PAW DFT in VASP 6.6.1, as the difference of total energies with and without a core hole, corrected on a surface for the hole's periodic images. Each functional takes the same structure, which r²SCAN+rVV10 in our DFT code relaxed, mostly from a learned potential's proposal. Each element's binding energies are tied to one measured line, so the functionals' agreement on their size shows little, and it's their changes between members that test them. The runs have a frozen core, and on our test molecules r²SCAN's 2p shifts of Al, Si, P and S were on average 6 to 7% larger than all-electron PySCF's, by up to 0.6 eV, and some metals' were off by as large a share or more. A small shift whose initial- and final-state parts nearly cancel can be off by a larger one. A member with unlike atoms of an element gives the sort that its note names. Unless the quantity names an element, that atom can be of another element from one member to the next, as the one that binds comes first. Outside metals each face has its own zero, its vacuum level, so a change of binding energy between faces includes that of their potentials, and spectra wouldn't show it as it stands. Members can differ in their site and coverage, and their own records have the known errors."], "members": [{"member": "amorphous HfO₂ with 6.7 F per nm²", "note": "1s of N in pyridine, bonded to 2 C, and to Hf of the surface; its sort is unchecked against measurements", "r²SCAN": 405.43, "HSE06": 405.52, "PBEsol": 405.45}, {"member": "amorphous HfO₂ with 6.7 OH per nm²", "note": "1s of N in pyridine, bonded to 2 C, and to Hf of the surface; its sort is unchecked against measurements", "r²SCAN": 404.26, "HSE06": 404.35, "PBEsol": 404.27}], "agreement": {"margin": 0.1, "all methods": {"on_each_member's_sign": {"agree": 2, "disagree": 0}, "on_each_pair's_order": {"agree": 1, "disagree": 0}}, "HSE06 against r²SCAN": {"on_each_member's_sign": {"agree": 2, "disagree": 0}, "on_each_pair's_order": {"agree": 1, "disagree": 0}, "mean_difference": 0.09, "mean_absolute_difference_as_percent_of_the_mean_size": 0.0, "mean_absolute_difference_in_changes_between_members_as_percent_of_their_mean_size": 0.0}, "PBEsol against r²SCAN": {"on_each_member's_sign": {"agree": 2, "disagree": 0}, "on_each_pair's_order": {"agree": 1, "disagree": 0}, "mean_difference": 0.015, "mean_absolute_difference_as_percent_of_the_mean_size": 0.0, "mean_absolute_difference_in_changes_between_members_as_percent_of_their_mean_size": 0.9}}}, {"quantity": "shift from free pyridine's N bonded to 2 C, in eV", "methods_and_checks": ["Plane-wave PAW DFT in VASP 6.6.1, as the difference of total energies with and without a core hole, corrected on a surface for the hole's periodic images. Each functional takes the same structure, which r²SCAN+rVV10 in our DFT code relaxed, mostly from a learned potential's proposal. Each element's binding energies are tied to one measured line, so the functionals' agreement on their size shows little, and it's their changes between members that test them. The runs have a frozen core, and on our test molecules r²SCAN's 2p shifts of Al, Si, P and S were on average 6 to 7% larger than all-electron PySCF's, by up to 0.6 eV, and some metals' were off by as large a share or more. A small shift whose initial- and final-state parts nearly cancel can be off by a larger one. A member with unlike atoms of an element gives the sort that its note names. Unless the quantity names an element, that atom can be of another element from one member to the next, as the one that binds comes first. Outside metals each face has its own zero, its vacuum level, so a change of binding energy between faces includes that of their potentials, and spectra wouldn't show it as it stands. Members can differ in their site and coverage, and their own records have the known errors."], "members": [{"member": "amorphous HfO₂ with 6.7 F per nm²", "note": "1s of N in pyridine, bonded to 2 C, and to Hf of the surface; counted from free pyridine's N bonded to 2 C; its sort is unchecked against measurements", "r²SCAN": 0.85, "HSE06": 0.91, "PBEsol": 0.77}, {"member": "amorphous HfO₂ with 6.7 OH per nm²", "note": "1s of N in pyridine, bonded to 2 C, and to Hf of the surface; counted from free pyridine's N bonded to 2 C; its sort is unchecked against measurements", "r²SCAN": -0.32, "HSE06": -0.26, "PBEsol": -0.41}], "agreement": {"margin": 0.1, "all methods": {"on_each_member's_sign": {"agree": 2, "disagree": 0}, "on_each_pair's_order": {"agree": 1, "disagree": 0}}, "HSE06 against r²SCAN": {"on_each_member's_sign": {"agree": 2, "disagree": 0}, "on_each_pair's_order": {"agree": 1, "disagree": 0}, "mean_difference": 0.06, "mean_absolute_difference_as_percent_of_the_mean_size": 10.3, "mean_absolute_difference_in_changes_between_members_as_percent_of_their_mean_size": 0.0}, "PBEsol against r²SCAN": {"on_each_member's_sign": {"agree": 2, "disagree": 0}, "on_each_pair's_order": {"agree": 1, "disagree": 0}, "mean_difference": -0.085, "mean_absolute_difference_as_percent_of_the_mean_size": 14.5, "mean_absolute_difference_in_changes_between_members_as_percent_of_their_mean_size": 0.9}}}, {"quantity": "C 1s binding energy from the clean face's vacuum level, in eV", "methods_and_checks": ["Plane-wave PAW DFT in VASP 6.6.1, as the difference of total energies with and without a core hole, corrected on a surface for the hole's periodic images. Each functional takes the same structure, which r²SCAN+rVV10 in our DFT code relaxed, mostly from a learned potential's proposal. Each element's binding energies are tied to one measured line, so the functionals' agreement on their size shows little, and it's their changes between members that test them. The runs have a frozen core, and on our test molecules r²SCAN's 2p shifts of Al, Si, P and S were on average 6 to 7% larger than all-electron PySCF's, by up to 0.6 eV, and some metals' were off by as large a share or more. A small shift whose initial- and final-state parts nearly cancel can be off by a larger one. A member with unlike atoms of an element gives the sort that its note names. Unless the quantity names an element, that atom can be of another element from one member to the next, as the one that binds comes first. Outside metals each face has its own zero, its vacuum level, so a change of binding energy between faces includes that of their potentials, and spectra wouldn't show it as it stands. Members can differ in their site and coverage, and their own records have the known errors."], "members": [{"member": "amorphous HfO₂ with 6.7 F per nm²", "note": "1s of C in pyridine, bonded to H, N and C; its sort is unchecked against measurements", "r²SCAN": 291.61, "HSE06": 291.71, "PBEsol": 291.56}, {"member": "amorphous HfO₂ with 6.7 OH per nm²", "note": "1s of C in pyridine, bonded to H, N and C; its sort is unchecked against measurements", "r²SCAN": 290.5, "HSE06": 290.61, "PBEsol": 290.44}], "agreement": {"margin": 0.1, "all methods": {"on_each_member's_sign": {"agree": 2, "disagree": 0}, "on_each_pair's_order": {"agree": 1, "disagree": 0}}, "HSE06 against r²SCAN": {"on_each_member's_sign": {"agree": 2, "disagree": 0}, "on_each_pair's_order": {"agree": 1, "disagree": 0}, "mean_difference": 0.105, "mean_absolute_difference_as_percent_of_the_mean_size": 0.0, "mean_absolute_difference_in_changes_between_members_as_percent_of_their_mean_size": 0.9}, "PBEsol against r²SCAN": {"on_each_member's_sign": {"agree": 2, "disagree": 0}, "on_each_pair's_order": {"agree": 1, "disagree": 0}, "mean_difference": -0.055, "mean_absolute_difference_as_percent_of_the_mean_size": 0.0, "mean_absolute_difference_in_changes_between_members_as_percent_of_their_mean_size": 0.9}}}, {"quantity": "shift from free pyridine's C bonded to H, N and C, in eV", "methods_and_checks": ["Plane-wave PAW DFT in VASP 6.6.1, as the difference of total energies with and without a core hole, corrected on a surface for the hole's periodic images. Each functional takes the same structure, which r²SCAN+rVV10 in our DFT code relaxed, mostly from a learned potential's proposal. Each element's binding energies are tied to one measured line, so the functionals' agreement on their size shows little, and it's their changes between members that test them. The runs have a frozen core, and on our test molecules r²SCAN's 2p shifts of Al, Si, P and S were on average 6 to 7% larger than all-electron PySCF's, by up to 0.6 eV, and some metals' were off by as large a share or more. A small shift whose initial- and final-state parts nearly cancel can be off by a larger one. A member with unlike atoms of an element gives the sort that its note names. Unless the quantity names an element, that atom can be of another element from one member to the next, as the one that binds comes first. Outside metals each face has its own zero, its vacuum level, so a change of binding energy between faces includes that of their potentials, and spectra wouldn't show it as it stands. Members can differ in their site and coverage, and their own records have the known errors."], "members": [{"member": "amorphous HfO₂ with 6.7 F per nm²", "note": "1s of C in pyridine, bonded to H, N and C; counted from free pyridine's C bonded to H, N and C; its sort is unchecked against measurements", "r²SCAN": 0.27, "HSE06": 0.32, "PBEsol": 0.17}, {"member": "amorphous HfO₂ with 6.7 OH per nm²", "note": "1s of C in pyridine, bonded to H, N and C; counted from free pyridine's C bonded to H, N and C; its sort is unchecked against measurements", "r²SCAN": -0.84, "HSE06": -0.79, "PBEsol": -0.95}], "agreement": {"margin": 0.1, "all methods": {"on_each_member's_sign": {"agree": 2, "disagree": 0}, "on_each_pair's_order": {"agree": 1, "disagree": 0}}, "HSE06 against r²SCAN": {"on_each_member's_sign": {"agree": 2, "disagree": 0}, "on_each_pair's_order": {"agree": 1, "disagree": 0}, "mean_difference": 0.05, "mean_absolute_difference_as_percent_of_the_mean_size": 9.0, "mean_absolute_difference_in_changes_between_members_as_percent_of_their_mean_size": 0.0}, "PBEsol against r²SCAN": {"on_each_member's_sign": {"agree": 2, "disagree": 0}, "on_each_pair's_order": {"agree": 1, "disagree": 0}, "mean_difference": -0.105, "mean_absolute_difference_as_percent_of_the_mean_size": 18.9, "mean_absolute_difference_in_changes_between_members_as_percent_of_their_mean_size": 0.9}}}, {"quantity": "shift from free pyridine's C bonded to H and 2 C, in eV", "methods_and_checks": ["Plane-wave PAW DFT in VASP 6.6.1, as the difference of total energies with and without a core hole, corrected on a surface for the hole's periodic images. Each functional takes the same structure, which r²SCAN+rVV10 in our DFT code relaxed, mostly from a learned potential's proposal. Each element's binding energies are tied to one measured line, so the functionals' agreement on their size shows little, and it's their changes between members that test them. The runs have a frozen core, and on our test molecules r²SCAN's 2p shifts of Al, Si, P and S were on average 6 to 7% larger than all-electron PySCF's, by up to 0.6 eV, and some metals' were off by as large a share or more. A small shift whose initial- and final-state parts nearly cancel can be off by a larger one. A member with unlike atoms of an element gives the sort that its note names. Unless the quantity names an element, that atom can be of another element from one member to the next, as the one that binds comes first. Outside metals each face has its own zero, its vacuum level, so a change of binding energy between faces includes that of their potentials, and spectra wouldn't show it as it stands. Members can differ in their site and coverage, and their own records have the known errors."], "members": [{"member": "amorphous HfO₂ with 6.7 F per nm²", "note": "1s of C in pyridine, bonded to H and 2 C; counted from free pyridine's C bonded to H and 2 C (the one at 290.70 eV in r²SCAN, 1.39 and 1.39 Å from its heavy neighbours); its sort is unchecked against measurements. Of its like atoms that share a line, only the one with the hole gives the shift. They differ in the gas, so a step to another member can include a change of atom.", "r²SCAN": 0.2, "HSE06": 0.23, "PBEsol": 0.1}, {"member": "amorphous HfO₂ with 6.7 OH per nm²", "note": "1s of C in pyridine, bonded to H and 2 C; counted from free pyridine's C bonded to H and 2 C (the one at 290.70 eV in r²SCAN, 1.39 and 1.39 Å from its heavy neighbours); its sort is unchecked against measurements. Of its like atoms that share a line, only the one with the hole gives the shift. They differ in the gas, so a step to another member can include a change of atom.", "r²SCAN": -0.73, "HSE06": -0.7, "PBEsol": -0.84}], "agreement": {"margin": 0.1, "all methods": {"on_each_member's_sign": {"agree": 1, "disagree": 0, "too_close_to_tell": 1}, "on_each_pair's_order": {"agree": 1, "disagree": 0}}, "HSE06 against r²SCAN": {"on_each_member's_sign": {"agree": 2, "disagree": 0}, "on_each_pair's_order": {"agree": 1, "disagree": 0}, "mean_difference": 0.03, "mean_absolute_difference_as_percent_of_the_mean_size": 6.5, "mean_absolute_difference_in_changes_between_members_as_percent_of_their_mean_size": 0.0}, "PBEsol against r²SCAN": {"on_each_member's_sign": {"agree": 1, "disagree": 0, "too_close_to_tell": 1}, "on_each_pair's_order": {"agree": 1, "disagree": 0}, "mean_difference": -0.105, "mean_absolute_difference_as_percent_of_the_mean_size": 22.6, "mean_absolute_difference_in_changes_between_members_as_percent_of_their_mean_size": 1.1}}}, {"quantity": "shift from the substrate's own line, of a surface atom that the species has changed, in eV", "methods_and_checks": ["Plane-wave PAW DFT in VASP 6.6.1, as the difference of total energies with and without a core hole, corrected on a surface for the hole's periodic images. Each functional takes the same structure, which r²SCAN+rVV10 in our DFT code relaxed, mostly from a learned potential's proposal. Each element's binding energies are tied to one measured line, so the functionals' agreement on their size shows little, and it's their changes between members that test them. The runs have a frozen core, and on our test molecules r²SCAN's 2p shifts of Al, Si, P and S were on average 6 to 7% larger than all-electron PySCF's, by up to 0.6 eV, and some metals' were off by as large a share or more. A small shift whose initial- and final-state parts nearly cancel can be off by a larger one. A member with unlike atoms of an element gives the sort that its note names. Unless the quantity names an element, that atom can be of another element from one member to the next, as the one that binds comes first. Outside metals each face has its own zero, its vacuum level, so a change of binding energy between faces includes that of their potentials, and spectra wouldn't show it as it stands. Members can differ in their site and coverage, and their own records have the known errors."], "members": [{"member": "amorphous HfO₂ with 6.7 F per nm²", "note": "4f7/2 of surface Hf bonded to 5 O and F, and to N of the species; its sort is unchecked against measurements", "r²SCAN": 0.68, "HSE06": 0.7, "PBEsol": 0.63}, {"member": "amorphous HfO₂ with 6.7 OH per nm²", "note": "4f7/2 of surface Hf bonded to 6 O, and to N of the species; its sort is unchecked against measurements", "r²SCAN": 0.25, "HSE06": 0.28, "PBEsol": 0.23}], "agreement": {"margin": 0.1, "all methods": {"on_each_member's_sign": {"agree": 2, "disagree": 0}, "on_each_pair's_order": {"agree": 1, "disagree": 0}}, "HSE06 against r²SCAN": {"on_each_member's_sign": {"agree": 2, "disagree": 0}, "on_each_pair's_order": {"agree": 1, "disagree": 0}, "mean_difference": 0.025, "mean_absolute_difference_as_percent_of_the_mean_size": 5.4, "mean_absolute_difference_in_changes_between_members_as_percent_of_their_mean_size": 2.3}, "PBEsol against r²SCAN": {"on_each_member's_sign": {"agree": 2, "disagree": 0}, "on_each_pair's_order": {"agree": 1, "disagree": 0}, "mean_difference": -0.035, "mean_absolute_difference_as_percent_of_the_mean_size": 7.5, "mean_absolute_difference_in_changes_between_members_as_percent_of_their_mean_size": 7.0}}}]}